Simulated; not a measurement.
{"formula": "Cs3KTc2O8", "space_group": "C2/m", "property": "a calculation that gave no result", "of": {"calculation": "magnetocrystalline anisotropy", "settings": {"functional": "r2SCAN", "self-consistent": false}}, "method": {"name": "magnetocrystalline anisotropy, for the crystal as relaxed in r²SCAN", "program": "dft"}, "notes": ["The remaining notes are on the crystal's structure and ground state.", "r²SCAN can choose the wrong magnetic order, or give one to a crystal that really has none."], "caution": "The crystal's structure or ground state is in some doubt; see the notes after the results.", "structure": {"cell": {"a": 11.128, "b": 6.459, "c": 8.382, "beta": 90.25}, "sites": [["Cs", "2a", 0, 0, 0], ["Cs", "4i", 0.3335, 0, 0.3388], ["K", "2c", 0, 0, 0.5], ["Tc", "4i", 0.3327, 0, 0.7852], ["O", "4i", 0.1828, 0, 0.7098], ["O", "4i", 0.3227, 0, 0.9929], ["O", "8j", 0.0915, 0.2823, 0.2956]], "relaxed_in": "r²SCAN", "starting_structure": "a calculated one from the Alexandria database"}, "ground_state": {"method": "r²SCAN", "program": "dft", "energy_above_hull_meV_per_atom": 0, "magnetic_order": "ferromagnetic", "kind_of_order_is_decided_in_this_method": false}, "notes_on_the_results": {"notes": ["The anisotropy is not settled, since second variation couldn't be solved, and self-consistent runs alone aren't made for an order of so low a symmetry. The finest k-mesh has 64 points, with a smearing of 0.05 eV.", "The remaining notes are on the crystal's structure and ground state.", "The crystal's relaxation began in space group P-3m1 with 14 atoms in the primitive cell, and didn't keep that symmetry.", "The magnetic order is undecided, since the lowest states are too close to rank with confidence.", "Without a U, the gap in r²SCAN of a compound with moments on an open d shell can be several times too narrow."]}, "run_times": {"this_calculation": ["r²SCAN single point with force-theorem magnetic anisotropy, stopped by an error (14 atoms, 64 k-points, spin-polarised): 43 s on 16 vCPUs (Intel Xeon).", "r²SCAN single point (14 atoms, 64 k-points, spin-polarised): 72 s on 4 vCPUs (Intel Xeon).", "pymatgen, Ewald sums of magnetic dipoles: 1 s on 4 vCPUs (AMD EPYC).", "Together these used 16 vCPU-minutes."]}}